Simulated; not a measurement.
{"formula": "Zn3MoN4", "space_group": "Pmn2_1", "property": "band gap's change with temperature", "method": {"name": "the non-adiabatic theory of Allen, Heine and Cardona, with r²SCAN's electrons and harmonic phonons from displaced atoms in a supercell, and a learned potential's thermal expansion", "program": "VASP 6.6.1, with our DFT code for the Born charges, the electronic permittivity and the expansion's effect on the gap; UPET 0.3.1 for the learned potentials; phonopy 4.13.0 to test the phonons; and our own scripts for the force constants, the longest polar waves, Fröhlich's estimate and the expansion", "known_error": "In our tests on tetrahedral group IV, III–V and II–VI semiconductors, 12 slopes near 300 K were typically 12% off measurement, mostly too gentle, and 15 zero-point shifts 40% off (most against the values in Miglio et al., arXiv:2011.12765), mostly too large in size, but other crystals may err far more: in LiH the method missed nearly all of the gap's measured fall from 0 to 300 K."}, "notes": ["Each shift, and each change of the cell, is from the static crystal, whose atoms are at rest. A band edge's shift is positive upward in energy. The edges' wave vectors are the ground state's, and a real or warm crystal may order its valleys otherwise. Excitons, spin–orbit coupling and the phonons' anharmonicity are left out.", "The thermal expansion is by the quasi-harmonic approximation to first order, in the learned potential PET-OMAD, on a structure that the potential relaxed and DFT didn't. Its strains are put on the cell that is given, and DFT gives their effect on the gap.", "Such potentials' expansions are typically 10 to 20% off measurement, and sometimes far more, and they often err on which axis expands more.", "The phonons were calculated in one supercell, of 64 atoms and with one wave vector for its electrons, and interpolated to a mesh of 12×16×16, with a correction for longer polar waves.", "A broadening of the levels by 20 meV leaves the polar phonons' part of the slope unsure by about 20%, and usually too steep.", "The interpolation has the atoms' dipoles but not their quadrupoles, which overstates the piezoelectric coupling to sound, and can steepen the gap's fall by a few hundredths of a meV/K.", "Fröhlich's binding, αħω, is what the field of the polar phonons alone would give a carrier at its band edge, and is only for comparison. Its mass is the square of the mean of √m over directions and over the edge's bands, a polar phonon's energy from the edge.", "A band edge's k is in the reciprocal vectors of the cell that is given.", "The gap at 300 K is the ground state's gap plus the shift, so it has that gap's error.", "The remaining notes are on the crystal's structure and ground state.", "The gap in r²SCAN is typically 20 to 30% too narrow, by our tests."], "caution": "Some of these results are doubtful; see the notes after them.", "values": {"slope_at_300_K_meV_per_K": -0.41, "zero_point_shift_meV": -247, "shift_at_300_K_meV": -318, "change_from_0_to_300_K_meV": -71, "band_gap_at_300_K_in_r²SCAN_eV": 2.14, "by_vibrations_at_a_fixed_lattice": {"slope_at_300_K_meV_per_K": -0.39, "zero_point_shift_meV": -240, "shift_at_300_K_meV": -307}, "by_thermal_expansion": {"slope_at_300_K_meV_per_K": -0.02, "zero_point_shift_meV": -7, "shift_at_300_K_meV": -11}, "valence_edge_at_a_fixed_lattice": {"at": "the zone-boundary point k = (0, 0.5, 0)", "slope_at_300_K_meV_per_K": 0.19, "zero_point_shift_meV": 112, "shift_at_300_K_meV": 146}, "conduction_edge_at_a_fixed_lattice": {"at": "the zone-boundary point k = (0.5, 0.5, 0.5)", "slope_at_300_K_meV_per_K": -0.19, "zero_point_shift_meV": -128, "shift_at_300_K_meV": -161}, "frohlich_coupling": {"hole": 1.3, "electron": 1.3}, "frohlich_binding_meV": {"hole": 88, "electron": 91}, "frohlich_mass_m_e": {"hole": 1.6, "electron": 1.7}, "mean_electronic_permittivity": 7.0, "mean_static_permittivity": 13.7, "mean_polar_phonon_meV": 70, "mean_phonon_meV": 46, "rms_displacement_along_one_axis_pm": {"N": {"0 K": 5.2, "300 K": 7.3}, "Zn": {"0 K": 4.2, "300 K": 7.8}, "Mo": {"0 K": 3.1, "300 K": 5.6}}, "volume_change_in_a_learned_potential_percent": {"0 K": 0.75, "300 K": 1.0}, "axes_change_at_300_K_in_a_learned_potential_percent": {"a": 0.34, "b": 0.29, "c": 0.37}}, "structure": {"cell": {"a": 6.499, "b": 5.622, "c": 5.297}, "sites": [["Zn", "2a", 0, 0.1669, 0], ["Zn", "4b", 0.2486, 0.3323, 0.4989], ["Mo", "2a", 0, 0.8299, 0.5001], ["N", "2a", 0, 0.1429, 0.6163], ["N", "2a", 0, 0.8289, 0.1505], ["N", "4b", 0.2368, 0.6735, 0.6158]], "relaxed_in": "r²SCAN", "starting_structure": "a calculated one from the Materials Project"}, "ground_state": {"method": "r²SCAN", "program": "our DFT code", "energy_above_hull_meV_per_atom": 0, "band_gap_eV": 2.46, "magnetic_order": "none"}, "notes_on_the_results": {"notes": ["A second learned potential, PET-MAD, gives its own expansion, likewise of a structure that it relaxed, which moves the gap by −6 meV at 0 K and −8 meV at 300 K, with a slope of −0.013 meV/K.", "Halving that mesh moves the shifts at 0 and 300 K by 2 and 2 meV, and the slope by 0.01 meV/K.", "Another valley lies close to the conduction edge, and may shift differently.", "In VASP's runs for the vibrations, the gap between the wave vectors of the ground state's edges is 2.45 eV before any shift."]}, "run_times": {"this_property": ["Our DFT code, r²SCAN single point, 8 runs (16 atoms): from 9 s (96 k-points) to 23 s (200 k-points) on 4 vCPUs (AMD EPYC), summing to 2.6 min.", "Our DFT code, r²SCAN DFPT permittivity and Born charges with their ground state (16 atoms, 96 k-points, further k-points of its own for the field's response): 17 s on 16 vCPUs (AMD EPYC).", "The learned potential PET-OMAD, relaxation, and quasi-harmonic phonons in supercells (16-atom unit cell): 2.2 min on 4 vCPUs (Intel Xeon).", "Our DFT code, r²SCAN single point with band energies, 11 runs (16 atoms, 48 k-points): from 7 s (bands at 7 k-points) to 17 s (bands at 44 k-points) on 4 vCPUs (AMD EPYC), summing to 2.2 min.", "The learned potential PET-MAD, relaxation, and quasi-harmonic phonons in supercells (16-atom unit cell): 3.0 min on 4 vCPUs (Intel Xeon)."]}}